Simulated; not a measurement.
{"formula": "Cr6C3N", "space_group": "C2/m", "property": "relaxed structure and formation energy", "method": {"name": "r²SCAN", "program": "dft", "known_error": "On magnetic metals in our tests, it missed measured formation enthalpies by 0.08 eV per atom and volumes by 2% on average. Its competing phases and elements may have used any of our builds. Put on one zero, their energies agreed within 0.13 meV per atom in nine of ten, but about one magnetic run in fifty ended in another state."}, "notes": ["A learned potential took the relaxation's first steps, and DFT finished it. No distortion of lower symmetry was looked for, except any that an order of spins or orbitals brings, so the crystal may be unstable against one.", "The hull is built from a list of measured and predicted phases of these elements, in the same method. Most of those were relaxed by a learned potential and then loosely by DFT, which in a few left the potential's cell as it was.", "In our tests the cohesive energies of 22 transition metals missed by 0.4 eV per atom on average, and a compound carries its elements' errors in proportion.", "The states at the Fermi level are averaged over about 0.1 eV.", "A label such as Cr1 counts that element's sites, in the structure's order.", "r²SCAN can give a metal moments that are too large, or that the real one lacks, and can choose the wrong order.", "r²SCAN puts the magnetic metals Cr, Fe and Co too low in energy beside many of their compounds, so this crystal's energy above the hull may be too high."], "caution": "Some of these results are doubtful; see the notes after them.", "values": {"formation_energy_eV_per_atom": -0.11, "energy_above_hull_meV_per_atom": 66, "cohesive_energy_eV_per_atom": 4.97, "band_gap_eV": 0.0, "states_at_fermi_level_per_eV_per_atom": 0.49, "unenhanced_sommerfeld_coefficient_mJ_per_K2_per_mol_of_atoms": 1.16, "density_g_per_cm3": 6.42, "volume_Å3_per_atom": 9.37, "magnetic_order": "antiferromagnetic", "kind_of_order_is_decided_in_this_method": true, "net_moment_μB_per_formula_unit": 0.0, "dimensions_of_bonding": 3, "is_polar": false, "nearest_neighbours_Å": {"Cr–N": 1.95, "Cr–C": 1.97}, "neighbours": {"Cr1": "1 N at 1.95 Å, 3 C (1 at 1.97 and 2 at 2.05 Å) and 12 Cr at 2.63 to 3.03 Å", "Cr2": "2 N at 2.04 Å, 2 C at 2.16 Å and 11 Cr at 2.43 to 2.96 Å [1 more C at 2.91 Å]", "Cr3": "5 C (2 at 2.01, 1 at 2.11 and 2 at 2.15 Å) and 11 Cr at 2.43 to 3.03 Å", "C1": "6 Cr (2 at 1.97 and 4 at 2.01 Å)", "C2": "7 Cr at 2.05 to 2.16 Å", "N": "6 Cr (2 at 1.95 and 4 at 2.04 Å)"}, "lowest_mixture_of_other_formulas": [{"formula": "Cr3C2", "space_group": "Pnma", "share_of_atoms": 0.75, "formation_energy_eV_per_atom": -0.004, "structure_is_from": "the Materials Project"}, {"formula": "CrN", "space_group": "Fm-3m", "share_of_atoms": 0.2, "formation_energy_eV_per_atom": -0.862, "structure_is_from": "the Materials Project"}, {"formula": "Cr", "share_of_atoms": 0.05}], "energy_above_that_mixture_meV_per_atom": 66}, "structure": {"cell": {"a": 9.458, "b": 2.804, "c": 7.091, "beta": 94.93}, "sites": [["Cr", "4i", 0.0883, 0, 0.2615], ["Cr", "4i", 0.3546, 0, 0.4039], ["Cr", "4i", 0.3594, 0, 0.0615], ["C", "2a", 0, 0, 0], ["C", "4i", 0.2595, 0, 0.7839], ["N", "2c", 0, 0, 0.5]], "relaxed_in": "r²SCAN", "before_relaxation": {"source": "a calculated one from the Alexandria database", "space_group": "C2/m", "cell": {"a": 9.237, "b": 2.795, "c": 6.915, "beta": 91.47}, "sites": [["Cr", "4i", 0.0977, 0, 0.257], ["Cr", "4i", 0.3524, 0, 0.4216], ["Cr", "4i", 0.3586, 0, 0.0631], ["C", "2a", 0, 0, 0], ["C", "4i", 0.2518, 0, 0.7593], ["N", "2c", 0, 0, 0.5]]}}, "notes_on_the_results": {"notes": ["Through its 3 C and 1 N, Cr1 shares edges with 4 Cr, and corners with 14 Cr (Cr–N/C–Cr 86 to 180°). Through its 2 C and 2 N, Cr2 shares edges with 5 Cr, and corners with 12 Cr (Cr–N/C–Cr 88 to 180°). Through its 5 C, Cr3 shares edges with 9 Cr, and corners with 10 Cr (Cr–C–Cr 92 to 180°).", "The formation energy is relative to antiferromagnetic bcc Cr, graphite and N₂ molecules.", "Another structure of this formula, one from the Materials Project in space group C2/m too, with much the same sites but 3% smaller in volume, lies 14 meV per atom above the crystal.", "In its magnetic order, a distortion strains the crystal by up to 0.5% and shifts atoms by up to 0.02 Å, which is averaged out in the structure that is given."]}, "run_times": {"relaxation_and_ground_state": ["The learned potential PET-OMat, first guess at the structure, which DFT may not use (10 atoms): 8 s on 4 vCPUs (Intel Xeon).", "r²SCAN single point (10 atoms, 108 k-points, spin-polarised): 2.2 min on 4 vCPUs (AMD EPYC).", "r²SCAN single point, 4 runs (10 atoms, spin-polarised, light settings): from 2.3 min (640 k-points) to 2.7 min (576 k-points) on 16 vCPUs (AMD EPYC), summing to 9.6 min.", "r²SCAN relaxation, 9 runs (spin-polarised): from 28 s (10 atoms, 432 k-points, 8 steps) to 82 s (20 atoms, 224 k-points, 13 steps) on 16 vCPUs (AMD EPYC), summing to 7.2 min.", "r²SCAN single point (10 atoms, 576 k-points, light settings): 14 s on 4 vCPUs (AMD EPYC).", "r²SCAN single point, 62 runs (spin-polarised): from 10 s (10 atoms, 432 k-points, light settings) to 89 s (20 atoms, 288 k-points, light settings) on 16 vCPUs, summing to 23 min.", "r²SCAN relaxation, with its SCF unconverged (10 atoms, 400 k-points, spin-polarised, 1 step): 2.3 min on 16 vCPUs (AMD EPYC).", "r²SCAN relaxation (10 atoms, 400 k-points, spin-polarised, 14 steps): 15 min on 16 vCPUs (AMD EPYC).", "r²SCAN single point with band energies, 2 runs (20 atoms, 576 k-points, spin-polarised): 79 s (bands at 310 k-points) and 95 s (bands at 311 k-points) on 16 vCPUs (AMD EPYC).", "Together these used 16 vCPU-hours."]}}